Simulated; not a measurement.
{"formula": "CsLiZrCl6", "space_group": "P-31c", "property": "Bader charges", "method": {"name": "r²SCAN+rVV10, with Bader's analysis of the density", "program": "our DFT code", "known_error": "In our tests on over 100 crystals, our DFT code's and VASP's mean charges of an element differed by 0.01 e in the median, and by about 0.3 e at most, in perchlorates, where our DFT code's match a calculation with all the electrons."}, "notes": ["A Bader charge is not an oxidation state: in a salt it's usually smaller, and in an alloy it also counts how the atoms share the space.", "Our own script averages the atoms' charges, and gives any maximum of the density on a bond between two like atoms of a non-metal or metalloid to those atoms.", "The remaining notes are on the crystal's structure and ground state.", "The gap of a halide in r²SCAN+rVV10 is typically 25 to 35% too narrow, by our tests."], "values": {"mean_charges_e": {"Cs": 0.9, "Li": 0.91, "Zr": 2.47, "Cl": -0.71}, "mean_basin_volumes_Å3": {"Cs": 38.7, "Li": 3.6, "Zr": 11.6, "Cl": 33.1}}, "structure": {"cell": {"a": 6.507, "c": 15.472}, "sites": [["Cs", "2b", 0, 0, 0], ["Li", "2c", "1/3", "2/3", 0.25], ["Zr", "2d", "2/3", "1/3", 0.25], ["Cl", "12i", 0.0082, 0.3736, 0.6574]], "relaxed_in": "r²SCAN+rVV10", "starting_structure": "a calculated one from the Alexandria database"}, "ground_state": {"method": "r²SCAN+rVV10", "program": "our DFT code", "energy_above_hull_meV_per_atom": 47, "magnetic_order": "none"}, "notes_on_the_results": {"notes": ["The basins leave out 11% of the cell, where the density is under 0.001 electrons per bohr³."]}, "run_times": {"this_property": ["Our DFT code, r²SCAN+rVV10 single point with Bader charges (18 atoms, 75 k-points): 29 s on 16 vCPUs (Intel Xeon)."]}}